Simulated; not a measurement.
{"formula": "Na4OsO5", "space_group": "I4", "property": "magnetocrystalline anisotropy and orbital moments", "method": {"name": "r²SCAN with spin–orbit coupling", "program": "dft", "known_error": "Our tests hardly cover such a crystal, and so don't give its error."}, "notes": ["With 4d and 5d ions we have set three insulators against measurements, whose sizes are uncertain by a factor of two or three. For SrRu₂O₆ and NaOsO₃ r²SCAN gave the measured easy axis, but a smaller size, by up to about five times, or fifteen with canting left out. For (NH₄)₂ReF₆, with rubidium standing in for its ammonium, it gave about twice the size that a powder's susceptibility suggests, and the other sign.", "The finest k-mesh has 648 points, with a smearing of 0.05 eV.", "The anisotropy is for 0 K, and includes the dipolar energy.", "An element's sites are numbered as they come in the structure.", "The remaining notes are on the crystal's structure and ground state.", "The ground state's two gaps alone don't show whether spin–orbit coupling has inverted the bands.", "With spin–orbit coupling a gap in r²SCAN is usually too narrow, unless the bands are inverted, so it needn't be nearer the real one than the gap without.", "The magnetic orders were compared without spin–orbit coupling, which is strong on Os, and can change which is lowest.", "r²SCAN can choose the wrong magnetic order, or give one to a crystal that really has none."], "caution": "Some of these results are doubtful; see the notes after them.", "structure": {"cell": {"a": 7.206, "c": 4.647}, "sites": [["Na", "8c", 0.096, 0.3012, 0], ["Os", "2a", 0, 0, 0.4671], ["O", "2a", 0, 0, 0.0615], ["O", "8c", 0.0785, 0.25, 0.5037]], "relaxed_in": "r²SCAN", "starting_structure": "a calculated one from the Alexandria database"}, "values": {"anisotropy_constant_MJ_per_m3": -51.1, "anisotropy_energy_meV_per_magnetic_atom": -38, "easy_plane_at_right_angles_to": "c", "direction_is_clear_of_the_known_error": null, "spin_magnetisation_T": 0.19}, "ground_state": {"method": "r²SCAN", "program": "dft", "energy_above_hull_meV_per_atom": 57, "magnetic_order": "ferromagnetic"}, "notes_on_the_results": {"notes": ["Its anisotropy is larger than any that has been measured without f electrons, so it is probably much too high.", "These values may be far off, even in sign, since it is an insulator whose Os has 2 of one spin's d orbitals, and none of the other's, over 80% full.", "The anisotropy is from self-consistent runs with spin–orbit coupling, since second variation fails for it. In r²SCAN, without the coupling, the spin moments within atomic spheres are Os 0.80, O1 0.14, O2 0.12 μB. Without spin–orbit coupling, and on a rough k-mesh, the gap is about 0.4 eV. With the coupling, the narrowest in the self-consistent runs is 0.22 eV.", "The spins come out lying in the plane at right angles to c. Along c they cost 38.47 meV per magnetic atom more, so K = −51.09 MJ/m³, to within about 0.03 from the k-points.", "No orbital moments are given, since they come from second variation, which fails for this crystal.", "The anisotropy field 2|K|/M would be 664.7 T, but no field, magnetic hardness or energy product is given as a value where μ₀M is under 0.2 T.", "The remaining notes are on the crystal's structure and ground state.", "Without a U, the gap in r²SCAN of a compound with moments on an open d shell can be several times too narrow."]}, "run_times": {"this_property": ["r²SCAN single point with force-theorem magnetic anisotropy, stopped by an error (10 atoms, 6×6×6 k-mesh, spin-polarised): 33 s on 16 vCPUs (Intel Xeon).", "r²SCAN single point (10 atoms, 6×6×6 k-mesh, spin-polarised): 36 s on 4 vCPUs (Intel Xeon).", "pymatgen, Ewald sums of magnetic dipoles: 2 s on 4 vCPUs (AMD EPYC).", "r²SCAN+SOC single point, 6 runs (10 atoms): from 33 s (6×6×6 k-mesh) to 4.3 min (648 k-points) on 16 vCPUs (Intel Xeon), summing to 14 min.", "Together these used 3.8 vCPU-hours."]}}